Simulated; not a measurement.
{"material": "Dy on ZnO(0001)", "family": "contacts to zinc oxide and gallium oxide", "design": {"semiconductor": "ZnO", "face": "(0001)", "contact": "Dy"}, "method": "Our DFT code. The contact is strained by up to 7% to fit the semiconductor's face, in up to eight orientations. For each, the learned potential PET-MAD searches where the two crystals end and how their outer atoms lie. Cells are ranked by its interface energy plus its energy for straining 1 nm of the contact. The lowest four, of those within 0.4 J/m² of the lowest, are relaxed in r²SCAN with PAW at 480 eV. Each alternates semiconductor and contact, with no vacuum and two interfaces, which are searched separately. Unless the face is polar, its barrier is the mean of the two. The electrostatic potential in the semiconductor's middle places the bulk's HSE06 band edges against r²SCAN's Fermi level, and the result is the mean over the cells. A cell's k-mesh is shifted to leave out the zone's centre and its other high-symmetry points, so that r²SCAN's narrow gap holds the Fermi level back less. VASP supplied the edges' small steps from the k-mesh to the true extrema, and the valence edge's rise by spin–orbit coupling.", "check_against_measurements": {"summary": "This method failed its comparison with measurements on such contacts. Against published electron barriers of 28 contacts on ZnO and β-Ga₂O₃, it was 0.57 eV off (root mean square), and 0.28 eV too low on average. The difference between two contacts was 0.75 eV off, which is worse than the 0.25 eV of predicting none, as it makes barriers vary with the metal far more than measured ones do. Compounds and interface energies are unchecked. That comparison came before the search was made to favour stoichiometric faces, and a rerun of most of its cases was still worse than predicting none. The calculated gaps of ZnO and β-Ga₂O₃ are only 2.50 and 4.19 eV, against a measured 3.35 (as quoted in Allen's thesis, University of Canterbury, 2008) and 4.88 (as quoted by Mock et al., Physical Review B 96, 245205, 2017), so hole barriers are probably too low. So these values are this method's, and aren't known to be a real contact's.", "properties": {}}, "known_limit": "Where our DFT code holds a lanthanide's 4f shell in the core, it uses pslibrary's PAW files with an added f projector. That projector was set by agreement with VASP, so a repeat in VASP isn't wholly independent.", "no_result": "1 of its 1 cells gave no result, as their electrons didn't reach self-consistency, their distances or energies were impossible, or their runs were lost.", "run_times": ["structure search with the learned potential PET-MAD (95 atoms): 483 s on 16 vCPUs (AMD EPYC).", "r²SCAN relaxation in our DFT code (95 atoms): 114 s on 16 vCPUs (AMD EPYC).", "r²SCAN single point in our DFT code (95 atoms): 464 s on 16 vCPUs (AMD EPYC)."]}